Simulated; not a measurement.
{"formula": "DyFe6Ga6", "space_group": "Immm", "property": "plasma frequency and Fermi velocity", "method": {"name": "r²SCAN", "program": "Our DFT code and BoltzTraP2 26.3.1", "known_error": "In our tests on 28 metals, its plasma frequencies missed the measured ones by 13% in the median and were mostly too high, most of all in the magnets Fe and FeSn, at 1.7 and 2.6 times the measured."}, "notes": ["BoltzTraP2 interpolated the bands from 3357 irreducible k-points. The sums over the Fermi surface are at 300 K, without spin–orbit coupling. The plasma frequency is Drude's, unscreened. All electrons are taken to have one mean free path λ, which isn't calculated. Correlations that make electrons heavier are left out.", "These are the figures of the magnetic order that is given, and can change much with that order.", "The remaining notes are on the crystal's structure and ground state.", "Dy is calculated as trivalent, with its 4f electrons held in the core, so their moment and levels are left out. Its PAW file is pslibrary's, regenerated with an added f projector that was set by agreement with VASP.", "r²SCAN can give a metal moments that are too large, or that the real one lacks, and can choose the wrong order."], "structure": {"cell": {"a": 5.006, "b": 8.55, "c": 8.612}, "sites": [["Dy", "2a", 0, 0, 0], ["Fe", "4h", 0, 0.2579, 0.5], ["Fe", "8k", 0.25, 0.25, 0.25], ["Ga", "4g", 0, 0.3335, 0], ["Ga", "4i", 0, 0, 0.3456], ["Ga", "4j", 0.5, 0, 0.1878]], "relaxed_in": "r²SCAN", "starting_structure": "a calculated one from the Materials Project"}, "values": {"plasma_frequency_eV": 3.08, "rms_fermi_velocity_1e5_m_per_s": 3.66, "resistivity_times_mean_free_path_1e-16_ohm_m2": 22.7, "lowest_plasma_frequency_eV": 2.53, "highest_plasma_frequency_eV": 3.87, "resistivity_times_mean_free_path_along_best_axis_1e-16_ohm_m2": 17.1, "resistivity_times_mean_free_path_along_worst_axis_1e-16_ohm_m2": 28.3, "spin_polarisation_of_current_percent": 66}, "ground_state": {"method": "r²SCAN", "program": "our DFT code", "energy_above_hull_meV_per_atom": 0, "magnetic_order_without_4f_moments": "ferromagnetic"}, "notes_on_the_results": {"notes": ["The plasma frequency is 3.87 eV along b, 2.65 along a and 2.53 along c, with a root mean square of 3.08.", "The resistivity times λ is 17.1 × 10⁻¹⁶ Ω m² along b, 26.1 along a and 28.3 along c, with a harmonic mean of 22.7.", "The mean plasma frequency is 2.80 eV for the majority spin and 1.27 eV for the minority spin, which add in squares. In these sums the two spins have 0.29 and 0.09 states per eV and atom, with root-mean-square velocities of 3.84 and 3.05 × 10⁵ m/s. With one relaxation time, the current's spin polarisation is 66%, in favour of the majority spin."]}, "run_times": {"this_property": ["Our DFT code, r²SCAN single point with band energies, 17 runs (13 atoms, 576 k-points, spin-polarised): from 24 s (bands at 72 k-points) to 1.7 min (bands at 480 k-points) on 16 vCPUs (AMD EPYC), summing to 18 min.", "BoltzTraP2, band interpolation and Boltzmann transport, 4 runs (13 atoms): from 5 s (15 bands, 72 irreducible k-points) to 14 s (16 bands, 1,245 irreducible k-points) on 4 vCPUs (AMD EPYC), summing to 35 s.", "BoltzTraP2, band interpolation and Boltzmann transport (13 atoms, 16 bands, 3,357 irreducible k-points): 53 s on 32 vCPUs (AMD EPYC).", "Together these used 5.2 vCPU-hours."]}}